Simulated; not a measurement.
{"formula": "Nb2(PO4)3", "space_group": "C2/c", "property": "a calculation that gave no result", "of": {"calculation": "the phonons' Boltzmann equation", "settings": {"functional": "r2SCAN", "temperature": 300, "grain": 100}}, "method": {"name": "the phonons' Boltzmann equation, for the crystal as relaxed in r²SCAN", "program": "dft"}, "notes": ["The remaining notes are on the crystal's structure and ground state.", "Without a U, r²SCAN can turn an insulating oxide or halide with moments into a metal.", "r²SCAN can give a metal moments that are too large, or that the real one lacks, and can choose the wrong order."], "caution": "The crystal's structure or ground state is in some doubt; see the notes after the results.", "structure": {"cell": {"a": 15.166, "b": 8.751, "c": 8.925, "beta": 123.86}, "sites": [["Nb", "8f", 0.1073, 0.2491, 0.0757], ["P", "4e", 0, 0.4673, 0.25], ["P", "8f", 0.1404, 0.1114, 0.7449], ["O", "8f", 0.0465, 0.1822, 0.5738], ["O", "8f", 0.0653, 0.4318, 0.9176], ["O", "8f", 0.0768, 0.3682, 0.2331], ["O", "8f", 0.133, 0.138, 0.9064], ["O", "8f", 0.1421, 0.0625, 0.2191], ["O", "8f", 0.2429, 0.1789, 0.7789]], "relaxed_in": "r²SCAN", "starting_structure": "a measured one from the Crystallography Open Database"}, "ground_state": {"method": "r²SCAN", "program": "dft", "energy_above_hull_meV_per_atom": 0, "magnetic_order": "ferromagnetic", "kind_of_order_is_decided_in_this_method": false}, "notes_on_the_results": {"notes": ["The conductivity isn't settled, since in 2 of the first 2 pairs of displaced supercells the electrons settled with other magnetic moments than the crystal's at rest. The supercells have other k-points and another smearing than the ground state, which can change a metal's moments too.", "The remaining notes are on the crystal's structure and ground state.", "The crystal's relaxation began in space group R-3c with 34 atoms in the primitive cell, and didn't keep that symmetry.", "The magnetic order is undecided, since the lowest states are too close to rank with confidence.", "The ground state's Fermi level lies about 0.2 eV above a gap of about 3.4 eV, with 2 electrons between them for every 34 atoms."]}, "run_times": {"this_calculation": ["Drawing of randomly displaced supercells: 6 s on 4 vCPUs (AMD EPYC).", "r²SCAN single point, 4 runs (spin-polarised): from 2.7 min (102 atoms, 18 k-points) to 7.5 min (170 atoms, 12 k-points) on 16 vCPUs (AMD EPYC), summing to 22 min.", "Together these used 5.8 vCPU-hours."]}}